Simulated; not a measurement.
{"subject": "Segregation of Mo to the coincidence interface of Ir(111) with β-Si3N4(0001)", "series": ["Guests at the coincidence interface of Ir(111) with β-Si3N4(0001), in which the guest changes", "Mo at the interfaces of Ir (fcc), in which the other material or the faces that meet changes"], "method": "Plane-wave PAW r²SCAN, at a cutoff of 570 eV, with no spin–orbit coupling, zero-point energy or entropy. The periodic cell has 293 sites and one guest for every 1.60 nm² of the interface, 13.6 Å from its images. Its size is fixed, and its second interface, whose atoms are held, is 10.9 Å away across the Ir. The learned potential PET-MAD proposed forms at the interface from 65 starts. r²SCAN relaxed 7 of those forms, mostly the likeliest to be lowest. The perfect crystal, in a cell of 108 sites, was searched likewise. The starts had the guest both on sites and in holes, and an atom that it replaces goes to the perfect crystal. A guest beside a vacancy wasn't tried, and a large one may lie lower there. Nor was it tried on the sites of the Si3N4 or inside that, where it may lie lower. Relaxations ran to 0.015 eV/Å, looser than the program's default, on 2 k-points with a Gaussian smearing of 0.25 eV. Each energy is a single point on 16 k-points, at a smearing of 0.15 eV, with a search for lower electronic states, extrapolated to no smearing. In those the program solves a few k-points and interpolates to the rest, which isn't its default, and the search's trials take a coarser mesh. The other cells' meshes are about as dense. The other methods are such single points on r²SCAN's lowest structures, scaled to their own volume of Ir: PBEsol (480 eV, lengths × 0.9959) and RPBE (480 eV, lengths × 1.011). Neighbours are an element's atoms up to 1.25 times as far as its nearest. A segregation energy is a form's energy less that of the guest's lowest form in the perfect crystal, so a negative one means that the interface binds it. Whether the guest would dissolve or precipitate isn't tested.", "known_errors": "In our tests on 6 cases at interfaces, twice the area moved the lowest segregation energy by 0.04 eV on average (8% of the mean size, and at most 0.11 eV), and the change in the work of separation by 0.07 eV on average (8% of the mean size, and at most 0.18 eV). Harder searches on other potentials found a form over 0.05 eV lower, in the bulk or at the interface, in none of 20 random cases, and on the faces in 4 of 20. None of those tests had a compound wire or SiO2. ", "lab_check": "Too few measurements could be compared to pass or fail our segregation energies at interfaces. Against the only one, a loosely measured enthalpy at Al's interface with Al₂O₃, r²SCAN bound the guest too weakly, by 57% of the measured size.", "clean_interface": {"method": "r²SCAN", "surface_cells_of_wire_and_partner": [25, 3], "angle_between_their_shortest_lattice_vectors_deg": 30.0, "wire_strain_percent": 0, "partner_principal_strains_percent": [3.2, 3.2], "wire_thickness_A": 10.9, "partner_thickness_A": 12.0, "wire_atoms_in_a_full_layer": 25, "wire_atoms_added_at_the_interface": 0, "wires_outer_layers": [{"atoms": 25, "spacing_from_the_partners_first_layer_A": 2.03}], "pairs_across_the_interface": {"Ir-N": {"shortest_A": 2.04, "within_2.54_A": {"pairs_per_nm2": 9.4, "mean_A": 2.15}}, "Ir-Si": {"shortest_A": 2.26, "within_3.02_A": {"pairs_per_nm2": 13.7, "mean_A": 2.55}}}, "work_of_separation_J_m2": 2.36, "work_of_parting_one_layer_within_the_wire_J_m2": 4.24, "found_by": "learned potentials' searches over translations and the number of the wire's atoms, with the lowest forms relaxed in r²SCAN. The orientation and termination were chosen, and the interface was kept sharp."}, "in_the_perfect_crystal": [{"form": "in place of Ir", "r²SCAN": {"site_without_the_guest": {"neighbours": "12 Ir at a mean 2.72 Å", "Voronoi_volume_A3": 14.2}, "guest_to_neighbours_A": {"Ir": [2.7, 2.7, 2.7, 2.7, 2.7, 2.7, 2.7, 2.7, 2.7, 2.7, 2.7, 2.7]}, "guest_Voronoi_volume_A3": 14.0, "largest_move_of_the_host_A": 0.03, "guest_Bader_charge_e": 1.23, "guest_Hirshfeld_moment_muB": 0.0}, "PBEsol": {"guest_Hirshfeld_moment_muB": 0.0}, "RPBE": {"guest_Hirshfeld_moment_muB": 0.0}}], "at_the_interface": [{"form": "in place of Ir, 0.9 Å from the plane", "such_places_per_nm2": 0.62, "r²SCAN": {"site_without_the_guest": {"neighbours": "1 N at a mean 2.08 Å, 9 Ir at a mean 2.73 Å and 1 Si at a mean 2.73 Å", "Voronoi_volume_A3": 14.0}, "guest_to_neighbours_A": {"N": [2.0], "Ir": [2.58, 2.65, 2.72, 2.73, 2.74, 2.79, 2.79, 2.83, 2.84], "Si": [2.72, 3.38]}, "guest_Voronoi_volume_A3": 13.9, "largest_move_of_the_host_A": 0.05, "guest_Bader_charge_e": 1.4, "guest_Hirshfeld_moment_muB": 0.0, "segregation_energy_eV": -0.34}, "PBEsol": {"guest_Hirshfeld_moment_muB": 0.0}, "RPBE": {"guest_Hirshfeld_moment_muB": 0.0}}, {"form": "in place of Ir, 3.2 Å from the plane", "such_places_per_nm2": 0.62, "r²SCAN": {"site_without_the_guest": {"neighbours": "12 Ir at a mean 2.72 Å", "Voronoi_volume_A3": 14.3}, "guest_to_neighbours_A": {"Ir": [2.67, 2.67, 2.67, 2.69, 2.7, 2.71, 2.71, 2.72, 2.73, 2.74, 2.77, 2.77]}, "guest_Voronoi_volume_A3": 14.1, "largest_move_of_the_host_A": 0.04, "guest_Bader_charge_e": 1.26, "guest_Hirshfeld_moment_muB": 0.0, "segregation_energy_eV": -0.28}}, {"form": "in place of Ir, 3.3 Å from the plane", "such_places_per_nm2": 0.62, "r²SCAN": {"site_without_the_guest": {"neighbours": "12 Ir at a mean 2.71 Å", "Voronoi_volume_A3": 14.1}, "guest_to_neighbours_A": {"Ir": [2.61, 2.62, 2.64, 2.66, 2.69, 2.7, 2.71, 2.72, 2.72, 2.73, 2.79, 2.83]}, "guest_Voronoi_volume_A3": 13.9, "largest_move_of_the_host_A": 0.06, "guest_Bader_charge_e": 1.26, "guest_Hirshfeld_moment_muB": 0.0, "segregation_energy_eV": -0.28}}, {"form": "in place of Ir, 1.0 Å from the plane", "such_places_per_nm2": 0.62, "r²SCAN": {"site_without_the_guest": {"neighbours": "1 N at a mean 2.06 Å, 9 Ir at a mean 2.73 Å and 1 Si at a mean 2.65 Å", "Voronoi_volume_A3": 13.7}, "guest_to_neighbours_A": {"N": [1.99], "Ir": [2.64, 2.65, 2.68, 2.68, 2.75, 2.77, 2.8, 2.81, 2.82], "Si": [2.66]}, "guest_Voronoi_volume_A3": 13.6, "largest_move_of_the_host_A": 0.05, "guest_Bader_charge_e": 1.39, "guest_Hirshfeld_moment_muB": 0.0, "segregation_energy_eV": -0.26}}, {"form": "in place of Ir, 3.3 Å from the plane", "such_places_per_nm2": 0.62, "r²SCAN": {"site_without_the_guest": {"neighbours": "12 Ir at a mean 2.72 Å", "Voronoi_volume_A3": 14.3}, "guest_to_neighbours_A": {"Ir": [2.65, 2.65, 2.69, 2.69, 2.7, 2.71, 2.72, 2.73, 2.73, 2.75, 2.75, 2.77]}, "guest_Voronoi_volume_A3": 14.1, "largest_move_of_the_host_A": 0.03, "guest_Bader_charge_e": 1.25, "guest_Hirshfeld_moment_muB": 0.0, "segregation_energy_eV": -0.16}}, {"form": "in place of Ir, 0.9 Å from the plane", "such_places_per_nm2": 0.62, "r²SCAN": {"site_without_the_guest": {"neighbours": "1 N at a mean 2.20 Å, 1 Si at a mean 2.51 Å and 9 Ir at a mean 2.74 Å", "Voronoi_volume_A3": 14.6}, "guest_to_neighbours_A": {"N": [2.1], "Ir": [2.64, 2.64, 2.67, 2.68, 2.72, 2.78, 2.78, 2.81, 2.83], "Si": [2.67]}, "guest_Voronoi_volume_A3": 14.0, "largest_move_of_the_host_A": 0.37, "guest_Bader_charge_e": 1.33, "guest_Hirshfeld_moment_muB": 0.0, "segregation_energy_eV": -0.06}}, {"form": "in place of Ir, 1.1 Å from the plane (the roomiest site)", "such_places_per_nm2": 0.62, "r²SCAN": {"site_without_the_guest": {"neighbours": "9 Ir at a mean 2.67 Å, 3 N at a mean 3.32 Å and 2 Si at a mean 3.48 Å", "Voronoi_volume_A3": 16.7}, "guest_to_neighbours_A": {"Ir": [2.6, 2.61, 2.62, 2.63, 2.63, 2.67, 2.7, 2.72, 2.79], "N": [2.95, 3.42, 3.43], "Si": [3.34, 3.55]}, "guest_Voronoi_volume_A3": 16.2, "largest_move_of_the_host_A": 0.15, "guest_Bader_charge_e": 1.19, "guest_Hirshfeld_moment_muB": 0.0, "segregation_energy_eV": 0.34}}], "lowest_form": {"segregation_energy_eV": {"r²SCAN": -0.34, "PBEsol": -0.29, "RPBE": -0.29}, "agreement": "The methods agree on the sign. In r²SCAN, PBEsol and RPBE the interface binds the guest. They span 0.05 eV, or 15% of the largest."}, "cohesion": {"method": "The cell is parted between its two materials by 13 Å of vacuum, with a dipole correction, and relaxed. The change in the work of separation is the guest's energy on the faces less that in its lowest form at the interface (Rice and Wang's measure), so a positive one strengthens it and a negative one embrittles it. This is ideal brittle parting, with no plasticity, and it matters only as far as the guest gathers there. r²SCAN relaxed 5 of the potential's forms on the faces. The two materials stay joined at the cell's second interface.", "lab_check": "This sort missed its lab check, of the sign of a guest's effect on adhesion. With the guest in the lowest form that counted on either face, r²SCAN (in some cases r²SCAN+rVV10) had the right sign in 12 of 13 cases where it lowers a measured adhesion, and in 6 of 11 where it raises one (3 of 11 before we found values on oxides' faces unsound, and stopped counting them). With the guest kept on the wire's face those were 9 of 13 and 9 of 11. Most of the measurements are loose, and a bare face can be far more reactive than a real one.", "doubts": ["Some of these results are doubtful; see the notes after them."], "with_the_guest_on_the_face_of_the_wire": {"form": "in place of Ir, 2.1 Å beneath the outermost plane of the face of Ir", "r²SCAN": {"site_without_the_guest": {"neighbours": "12 Ir at a mean 2.71 Å", "Voronoi_volume_A3": 14.0}, "guest_to_neighbours_A": {"Ir": [2.61, 2.62, 2.62, 2.7, 2.7, 2.7, 2.71, 2.71, 2.71, 2.76, 2.76, 2.78]}, "guest_Voronoi_volume_A3": 13.9, "largest_move_of_the_host_A": 0.03, "guest_Bader_charge_e": 1.27, "guest_Hirshfeld_moment_muB": 0.0, "change_in_work_function_eV": -0.03, "segregation_energy_eV": -0.29}, "PBEsol": {"guest_Hirshfeld_moment_muB": 0.0}, "RPBE": {"guest_Hirshfeld_moment_muB": 0.0}, "change_in_work_of_separation_eV_per_guest": {"r²SCAN": 0.04, "PBEsol": 0.04, "RPBE": 0.03}, "at_this_coverage": {"r²SCAN": {"J_m2": 0.0, "percent_of_the_clean_work": 0.2}}, "agreement": "In r²SCAN, PBEsol and RPBE the value is within 0.05 eV of zero."}, "with_the_guest_on_the_face_of_the_other_material": {"form": "added, 0.4 Å beyond the outermost plane of the face of Si3N4", "r²SCAN": {"guest_to_neighbours_A": {"N": [1.97, 2.2], "Si": [2.48, 2.55]}, "largest_move_of_the_host_A": 0.54, "guest_Bader_charge_e": 1.25, "guest_Hirshfeld_moment_muB": 2.17, "change_in_work_function_eV": -0.18, "segregation_energy_eV": 2.33}, "PBEsol": {"guest_Hirshfeld_moment_muB": 1.96}, "RPBE": {"guest_Hirshfeld_moment_muB": 2.07}, "change_in_work_of_separation_eV_per_guest": {"r²SCAN": 2.67, "PBEsol": 2.89, "RPBE": 2.83}, "at_this_coverage": {"r²SCAN": {"J_m2": 0.27, "percent_of_the_clean_work": 11.3}}, "agreement": "The methods agree on the sign. In r²SCAN, PBEsol and RPBE it raises the work of this parting, which isn't the easiest. They span 0.22 eV, or 8% of the largest."}, "notes_on_the_results": {"doubts": ["So its faces are metastable, and the value of a guest that disturbs them is unsure by up to about 0.8 eV.", "The bare Si3N4 is rough and soft. "]}}, "structure": {"about": "The lowest form at the interface, relaxed in r²SCAN, in Å, from the guest outwards. The interface is normal to z.", "cell": [[13.593, 0.0, 0.0], [-6.797, 11.772, 0.0], [-0.662, -0.207, 22.904]], "atoms": "Mo 0.00 0.00 0.00; N 0.53 0.18 1.92; Ir -1.36 2.19 -0.14; Ir 1.31 2.30 -0.24; Ir 1.32 -2.37 -0.22; Si 1.47 -1.29 1.89; Ir 1.29 0.69 -2.30; Ir -1.36 -2.37 -0.06; Ir 2.78 -0.14 -0.19; Ir -1.41 0.70 -2.31; Ir -0.06 -1.60 -2.34; Ir -2.84 -0.12 -0.08; Si -2.32 1.52 1.93; Si 0.32 1.24 3.27; N -3.18 0.04 1.94; N 3.18 -0.84 1.93; Ir -0.06 3.10 -2.37; Ir -2.78 -1.66 -2.25; Ir 2.66 -1.65 -2.44; N -1.38 1.55 3.39; N -0.94 -3.51 1.79; N 1.07 -2.13 3.34; N 1.06 2.85 3.20; Si 4.03 0.79 1.84; Ir -0.19 4.57 0.00; Ir 4.06 2.24 -0.16; Si -2.70 -3.30 1.87; Ir -4.05 2.38 -0.16; Ir -0.11 -4.71 -0.08; Ir 2.65 3.08 -2.40; Ir 4.03 0.74 -2.40; Ir -4.10 0.75 -2.35; Ir -0.07 1.50 -4.55; Si 0.06 -3.54 3.24; Ir -2.76 3.10 -2.41; Ir 1.29 -3.99 -2.34; N 0.86 0.39 4.72; Ir 4.16 -2.41 -0.40; Ir -4.15 -2.47 0.10; Ir -1.43 -3.98 -2.35; Ir 1.29 -0.84 -4.59; Ir -1.43 -0.85 -4.55; N -1.00 4.36 1.95; N -3.54 2.82 1.93; Si -3.89 -0.84 3.22; N 3.56 1.58 3.31; Si 1.60 -1.23 4.73; N -3.19 -2.47 3.31; Si 4.22 -2.43 1.87; Ir 2.66 4.51 -0.09; Si 2.77 3.13 3.32; Ir 2.72 -4.62 0.02; Si 0.01 4.28 3.30; Ir -5.46 -0.05 -0.24; N 3.31 -3.92 1.92; Si -2.41 1.45 4.77; Ir 2.67 1.51 -4.62; Ir 5.57 -0.07 -0.13; Si -2.72 4.47 1.93; Ir -2.83 4.80 -0.32; Ir -2.78 1.50 -4.61; Ir -0.05 -3.21 -4.61; Ir -2.88 -4.84 -0.24; N 3.11 4.35 2.08; N -3.42 0.00 4.71; N 3.37 -1.04 4.64; N -0.95 -3.54 4.70; N 5.67 0.29 1.94; Ir 1.27 5.43 -2.23; N 1.08 -4.96 3.26; Ir -1.40 5.44 -2.43; Ir 4.01 -0.83 -4.58; Ir 1.30 3.88 -4.60; Ir -1.40 3.86 -4.60; Ir 5.45 -1.57 -2.43; Ir 4.02 -4.00 -2.45; Ir -5.47 -1.62 -2.42; Ir -2.76 -3.19 -4.55; Ir 2.65 -3.20 -4.61; Ir -4.11 -0.85 -4.58; N -3.16 -5.01 1.90; Ir -4.15 -3.99 -2.38; Si 4.09 0.61 4.69; Si 0.37 1.27 6.15; Si -5.36 2.71 1.88; Si -2.70 -3.35 4.73; Si 2.83 -4.81 3.28; Si 2.08 5.84 1.94; N -0.96 4.33 4.75; N -1.40 1.43 6.19; N -3.46 2.87 4.73; N -5.67 -1.01 3.12; N 1.08 -2.09 6.15; N 1.09 5.69 3.34; Ir -5.48 3.11 -2.35; N 5.40 -2.49 3.18; Ir -0.08 -0.06 -6.77; N 1.09 2.89 6.16; Si 4.42 -2.49 4.67; N -5.79 1.82 3.31; N 3.38 -3.94 4.71; N 3.34 3.95 4.77; Si 0.05 -3.54 6.15; Si -2.73 4.50 4.76; N -3.24 5.36 3.34; Ir -6.79 2.31 -0.15; Ir 5.36 -4.79 -0.28; Ir 4.00 3.85 -4.60; Ir 1.27 2.29 -6.74; Ir 6.81 -2.43 -0.21; Ir 5.40 1.52 -4.60; N 3.60 1.46 6.15; Ir -6.83 0.75 -2.38; Ir -5.53 4.76 -0.07; Ir -1.41 2.29 -6.78; Ir -5.48 1.54 -4.56; Ir -4.15 3.89 -4.59; Ir -4.20 5.48 -2.38; Ir -1.40 -2.40 -6.77; Ir -1.42 -5.56 -4.56; Si -3.93 -0.86 6.13; Ir 1.28 -5.56 -4.62; Ir 2.71 -0.08 -6.83; Ir 1.32 -2.43 -6.83; N -3.20 -2.48 6.16; Ir -2.76 -0.02 -6.93; Si 2.86 3.07 6.18; N -5.75 4.36 1.95; N 5.84 0.39 4.69; Si -6.79 0.37 3.21; Si 0.05 4.34 6.16; Si -5.22 2.69 4.73; N 0.86 0.39 7.58; N -3.44 -4.97 4.68; Ir 5.38 -3.19 -4.62; Si 1.60 -1.23 7.58; N 1.10 -4.97 6.16; Si -2.39 1.44 7.63; Ir 6.74 -3.98 -2.43; Ir 6.75 -0.82 -4.63; Ir 4.00 2.29 -6.82; Si 7.20 -2.60 3.07; Ir -4.12 2.31 -6.76; Ir 4.02 -2.36 -6.83; Ir 4.04 -5.57 -4.61; Ir -4.11 -2.37 -6.81; Si 2.86 -4.78 6.15; N -3.42 -0.01 7.58; Ir -0.04 -4.80 -6.80; N 3.37 -1.05 7.55; Ir -0.08 4.64 -6.94; N -5.70 -1.05 6.10; N -0.95 -3.51 7.59; N 1.07 5.80 6.15; N 5.41 -2.51 6.10; N 7.82 -3.16 1.40; N -5.72 1.83 6.18; Si 4.09 0.58 7.57; Ir 2.62 4.66 -6.79; Ir 5.35 -0.08 -6.83; Ir -2.76 4.65 -6.78; Ir -5.46 -0.02 -6.76; Ir 2.68 -4.79 -6.76; Ir -2.78 -4.76 -6.74; N -5.91 4.31 4.76; Si -2.72 -3.34 7.62; N -3.21 5.37 6.19; N -0.94 4.34 7.60; Si -6.35 5.20 3.31; N -3.44 2.88 7.65; Ir 1.32 0.68 -8.88; Ir -6.84 5.47 -2.31; Ir -8.21 3.08 -2.39; Si 4.42 -2.48 7.55; Si 0.37 1.27 9.01; Ir -6.86 3.89 -4.58; Si -6.75 0.39 6.12; Ir -0.06 -1.67 -8.99; N 3.38 -3.93 7.58; N 3.38 3.93 7.62; Ir -1.33 0.74 -9.13; Si -2.71 4.50 7.63; N -1.40 1.43 9.07; Ir 7.96 -4.82 0.09; N 1.09 -2.09 9.01; Ir -8.21 4.64 -0.18; N 5.86 0.40 7.57; N 7.65 -3.51 4.57; N 1.10 2.89 9.07; Ir -2.69 -1.71 -9.04; Si -5.20 2.69 7.62; Ir 2.64 -1.63 -9.13; Si 0.04 -3.51 9.04; Ir -0.20 3.14 -9.20; N -3.44 -4.97 7.63; Si 7.18 -2.67 6.07; N 3.60 1.44 9.01; Ir 2.54 3.11 -8.98; Ir 8.10 -3.18 -4.60; Ir -2.77 3.08 -8.94; Si -3.93 -0.86 9.02; Ir -1.43 -4.01 -8.91; Ir 6.77 -5.55 -4.59; Ir 6.75 -2.38 -6.83; Ir 5.40 -4.78 -6.80; Ir -6.84 2.32 -6.78; N -3.22 -2.48 9.05; Ir -5.47 4.64 -6.92; Ir 1.33 -4.10 -8.99; Si 2.89 3.07 9.06; Ir 4.02 0.74 -9.14; Si 0.05 4.33 9.03; Ir -4.01 0.82 -9.18; N -8.10 5.27 3.38; Si -6.42 5.18 6.17; N 1.09 -4.97 9.07; N 0.88 0.36 10.40; Ir 4.05 -3.93 -8.89; Si -8.95 5.25 1.90; N -5.94 4.31 7.61; Si 2.86 -4.79 9.01; Ir -4.10 -3.97 -8.93; Ir -5.40 -1.53 -9.00; Si 1.65 -1.20 10.43; Ir 1.33 5.55 -9.05; Ir 5.39 -1.63 -9.14; N -5.69 -1.05 9.04; Ir -1.47 5.51 -9.12; N 1.10 5.76 9.04; N 5.41 -2.49 8.98; N -5.70 1.84 9.06; Si 8.38 -5.14 4.70; Si -2.39 1.48 10.54; N 3.37 -1.05 10.39; N -3.48 0.09 10.43; N -3.20 5.36 9.07; Ir -5.52 3.00 -9.10; N -0.98 -3.41 10.48; N -0.64 1.67 -10.97; Si 1.11 1.37 -11.04; Si 4.09 0.52 10.43; Si -6.73 0.39 9.00; Ir -9.59 5.41 -2.39; Ir -6.90 0.73 -8.89; N -1.00 4.24 10.44; N 7.66 -3.53 7.54; Ir -4.12 5.29 -9.19; N 1.89 -1.84 -11.07; Si -2.76 -3.31 10.55; Si 0.70 -3.08 -11.04; N -3.43 2.88 10.65; Si 4.37 -2.46 10.41; Ir 8.08 -4.75 -6.80; N -8.19 5.35 6.20; N 3.40 -3.90 10.39; Ir -8.22 4.64 -6.78; N -2.69 -2.09 -11.11; Si -3.44 -0.56 -11.10; N 1.94 2.98 -11.09; Si -9.18 5.36 4.76; N 3.49 3.91 10.49; Si -2.74 4.49 10.54; Si 7.17 -2.68 9.00; Ir 9.45 -5.54 -4.56; N 5.83 0.41 10.39; Si 0.73 4.33 -11.10; Ir 6.78 -3.95 -9.00; N 4.23 1.51 -11.06; Si -5.17 2.68 10.54; Si 3.74 3.16 -11.03; N 1.76 -4.56 -11.10; N -3.43 -4.97 10.62; Si -6.42 5.18 9.04; N -5.07 1.96 -10.97; N -5.21 -0.93 -11.11; Si 8.39 -5.15 7.60; Si 3.58 -4.47 -11.05; Ir -8.26 3.10 -8.99; N -2.61 5.64 -10.97; N 1.67 5.75 -11.12; Ir -6.97 5.41 -9.04; Si -6.19 0.60 -11.04; N -5.83 4.31 10.44; N 5.98 -2.21 -11.07; Si -9.18 5.38 7.64; N -8.18 5.38 9.06; N 7.60 -3.61 10.45; Si -5.60 5.50 -11.09; Si 7.65 -2.58 -11.07; Ir -9.60 5.46 -8.91; N -7.30 5.61 -11.10; Si 8.39 -5.21 10.54; Si -9.13 5.39 10.56"}, "run_times": ["relaxations with the learned potential PET-MAD, which propose the guest's sites, 3 runs (108 to 293 atoms): 116 to 514 s each on 16 vCPUs (AMD EPYC, Intel Xeon).", "r²SCAN relaxation, 4 runs (108 to 109 atoms): 135 to 540 s each on 8 vCPUs (AMD EPYC, Intel Xeon).", "r²SCAN single point, with a search for lower electronic states, in the DFT code, 2 runs (108 atoms): 302 to 550 s each on 16 vCPUs (AMD EPYC).", "PBEsol stresses of the perfect crystal, for its lattice, in the DFT code (1 atoms): 5 s on 16 vCPUs (AMD EPYC).", "PBEsol single point, with a search for lower electronic states, in the DFT code (108 atoms): 349 s on 16 vCPUs (Intel Xeon).", "PBEsol single point, with a search for lower electronic states, in the DFT code, 3 runs (108 to 293 atoms): 21 to 77 s each on one H200.", "RPBE stresses of the perfect crystal, for its lattice, in the DFT code (1 atoms): 5 s on 16 vCPUs (AMD EPYC).", "RPBE single point, with a search for lower electronic states, in the DFT code (108 atoms): 298 s on 16 vCPUs (Intel Xeon).", "RPBE single point, with a search for lower electronic states, in the DFT code, 3 runs (108 to 293 atoms): 22 to 73 s each on one H200.", "r²SCAN relaxation, 2 runs (293 atoms): 17 to 26 s each on one H200.", "r²SCAN relaxation, 8 runs (293 atoms): 308 to 859 s each on 16 vCPUs (AMD EPYC, Intel Xeon).", "r²SCAN single point, with a search for lower electronic states, in the DFT code, 2 runs (293 atoms): 103 to 166 s each on one H200.", "r²SCAN single point, with a search for lower electronic states, in the DFT code, 7 runs (293 atoms): 1,612 to 6,226 s each on 32 vCPUs (AMD EPYC, Intel Xeon).", "PBEsol single point, with a search for lower electronic states, in the DFT code, 4 runs (293 to 294 atoms): 49 to 88 s each on one H100.", "RPBE single point, with a search for lower electronic states, in the DFT code, 4 runs (293 to 294 atoms): 52 to 116 s each on one H100.", "r²SCAN relaxation, 9 runs (293 to 294 atoms): 19 to 68 s each on one H100.", "r²SCAN single point, with a search for lower electronic states, in the DFT code, 3 runs (293 to 294 atoms): 149 to 172 s each on one H100."]}